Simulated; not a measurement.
{"formula": "CdAlCl4", "space_group": "P-1", "property": "relaxed structure and formation energy", "method": {"name": "r²SCAN+rVV10", "program": "dft", "known_error": "On layered crystals in our tests, it missed measured formation enthalpies by 0.08 eV per atom and volumes by 1.9% on average. Its competing phases and elements may have used any of our builds. Put on one zero, their energies agreed within 0.13 meV per atom in nine of ten, but about one magnetic run in fifty ended in another state."}, "notes": ["A learned potential took the relaxation's first steps, and DFT finished it. No distortion of lower symmetry was looked for, except any that an order of spins or orbitals brings, so the crystal may be unstable against one.", "The hull is built from a list of measured and predicted phases of these elements, in the same method. Most of those were relaxed by a learned potential and then loosely by DFT, which in a few left the potential's cell as it was.", "A label such as Cl1 counts that element's sites, in the structure's order.", "The formation energy is relative to hcp Cd, fcc Al and Cl₂ molecules.", "Our list of phases has no other structure of this formula, so none was compared.", "The gap of a halide in r²SCAN+rVV10 is typically 25 to 35% too narrow, by our tests."], "values": {"formation_energy_eV_per_atom": -1.583, "energy_above_hull_meV_per_atom": 12, "cohesive_energy_eV_per_atom": 3.3, "band_gap_eV": 3.33, "gap_is_direct": false, "least_direct_gap_eV": 3.6, "density_g_per_cm3": 2.92, "volume_Å3_per_atom": 26.69, "magnetic_order": "none", "dimensions_of_bonding": 2, "is_polar": false, "nearest_neighbours_Å": {"Al–Cl": 2.11, "Cd–Cd": 2.6}, "neighbours": {"Cd": "1 Cd at 2.60 Å and 3 Cl (1 at 2.68, 1 at 2.69 and 1 at 2.71 Å) [CdCl₃, with angles of 85 and 86°]", "Al": "4 Cl (1 at 2.11 and 3 at 2.16 Å) [AlCl₄ tetrahedron]", "Cl1": "1 Al at 2.16 Å and 1 Cd at 2.69 Å (Al–Cl–Cd 102°)", "Cl2": "1 Al at 2.16 Å and 1 Cd at 2.68 Å (Al–Cl–Cd 102°)", "Cl3": "1 Al at 2.11 Å", "Cl4": "1 Al at 2.16 Å and 1 Cd at 2.71 Å (Al–Cl–Cd 103°)"}, "shortest_distances_of_other_pairs_Å": {"Cd–Al": 3.78}, "lowest_mixture_of_other_formulas": [{"formula": "AlCl3", "space_group": "C2/m", "share_of_atoms": 0.667, "formation_energy_eV_per_atom": -1.856, "structure_is_from": "the Materials Project"}, {"formula": "CdCl2", "space_group": "R-3m", "share_of_atoms": 0.25, "formation_energy_eV_per_atom": -1.429, "structure_is_from": "the Materials Project"}, {"formula": "Cd", "share_of_atoms": 0.083}], "energy_above_that_mixture_meV_per_atom": 12}, "structure": {"cell": {"a": 6.383, "b": 6.413, "c": 9.267, "alpha": 76.61, "beta": 83.77, "gamma": 60.19}, "sites": [["Cd", "2i", 0.0101, 0.0444, 0.356], ["Al", "2i", 0.3345, 0.4158, 0.2578], ["Cl", "2i", 0.028, 0.7682, 0.1715], ["Cl", "2i", 0.3171, 0.1411, 0.1688], ["Cl", "2i", 0.3334, 0.3343, 0.4923], ["Cl", "2i", 0.3417, 0.5701, 0.8249]], "relaxed_in": "r²SCAN+rVV10", "before_relaxation": {"source": "a calculated one from the Materials Project", "space_group": "P-1", "cell": {"a": 6.605, "b": 6.614, "c": 9.577, "alpha": 76.17, "beta": 83.53, "gamma": 60.25}, "sites": [["Cd", "2i", 0.0057, 0.0458, 0.3595], ["Al", "2i", 0.3329, 0.4153, 0.2646], ["Cl", "2i", 0.0518, 0.7675, 0.1795], ["Cl", "2i", 0.2908, 0.1653, 0.1773], ["Cl", "2i", 0.3325, 0.3345, 0.4915], ["Cl", "2i", 0.3445, 0.5947, 0.818]]}}, "notes_on_the_results": {"notes": ["Through its 3 Cl, Cd shares corners with 3 Al. Through its 4 Cl, Al shares corners with 3 Cd.", "The strongest bonds, judged by their lengths, form layers, and the shortest contact between those is Cl–Cl at 3.70 Å.", "No moments survive from a start with parallel spins.", "The band gap is indirect, from the zone-boundary point k = (0, 0.5, 0) to the zone-boundary point k = (0, 0, 0.5). The least direct gap lies at the zone-boundary point k = (0, 0, 0.5). Here k is in the reciprocal axes of the conventional cell."]}, "run_times": {"relaxation_and_ground_state": ["r²SCAN+rVV10 single point (12 atoms, 32 k-points, spin-polarised): 9 s on 16 vCPUs (AMD EPYC).", "r²SCAN+rVV10 relaxation, 2 runs (12 atoms): 11 s (144 k-points, 2 steps) and 12 s (32 k-points, 9 steps) on 16 vCPUs (AMD EPYC).", "r²SCAN+rVV10 single point with band energies, 2 runs (12 atoms, 32 k-points): 8 s (bands at 44 k-points) and 10 s (bands at 145 k-points) on 16 vCPUs (AMD EPYC).", "Together these used 13 vCPU-minutes."]}}